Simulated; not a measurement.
{"formula": "CN3SO2F3", "space_group": "P2_1/c", "property": "orbital make-up of the electronic states", "method": {"name": "r²SCAN+rVV10, with Löwdin's projections of the states", "program": "our DFT code", "known_error": "In our tests on 61 crystals, our DFT code and VASP agreed within 0.05 eV on a centre and 1 point on a share nine times in ten, but another choice of orbitals often changes a share by 10 to 60% of itself, and typically moves a centre by 0.1 eV, or by 0.3 for an early metal's d and 0.7 for a metal's p."}, "notes": ["Our DFT code projects the states on free atoms' orbitals, made orthogonal by Löwdin's method, and our own script averages over energy, so counts and shares are approximate.", "A shell's centre is the mean energy of the middle 80% of its filled states, over all its element's atoms, and its marks are the means around their 10% and 90% points. Its count includes its share of the bonds, so a formally empty shell has one too.", "Energies are from the valence-band top, and states are counted down to −12 eV. A shell may have gaps between its marks, so its centre is a mean and needn't be a level. Weight in a distant band can pull a mark far out, and the centre too.", "The shares of the highest filled and the lowest empty state are means over any states that are degenerate with them. Those within 0.3 eV can differ, since a flatter band nearby can outweigh that state.", "The rest of the states lies in shells that aren't named, such as most elements' outer s, or in no orbital, as between the atoms.", "The remaining notes are on the crystal's structure and ground state.", "In a crystal of molecules, the gap in r²SCAN+rVV10 was typically 35 to 45% narrower than by G₀W₀ in our tests."], "caution": "Some of these results are doubtful; see the notes after them.", "structure": {"cell": {"a": 5.077, "b": 16.397, "c": 6.743, "beta": 106.18}, "sites": [["C", "4e", 0.0933, 0.0809, 0.2298], ["N", "4e", 0.2968, 0.1982, 0.5204], ["N", "4e", 0.4145, 0.1608, 0.6823], ["N", "4e", 0.4639, 0.6323, 0.6698], ["S", "4e", 0.009, 0.6582, 0.1024], ["O", "4e", 0.1224, 0.6129, 0.9648], ["O", "4e", 0.1533, 0.721, 0.2346], ["F", "4e", 0.1145, 0.5295, 0.3378], ["F", "4e", 0.1509, 0.1174, 0.072], ["F", "4e", 0.3122, 0.0404, 0.3394]], "relaxed_in": "r²SCAN+rVV10", "starting_structure": "a measured one from the Crystallography Open Database"}, "values": {"filled_shells": {"C 2p": {"electrons_per_atom": 1.4, "centre_eV": -7.55, "lower_mark_eV": -8.9, "upper_mark_eV": -1.0}, "N 2p": {"electrons_per_atom": 3.0, "centre_eV": -3.94, "lower_mark_eV": -7.5, "upper_mark_eV": -0.1}, "S 3p": {"electrons_per_atom": 1.7, "centre_eV": -6.22, "lower_mark_eV": -10.3, "upper_mark_eV": -3.1}, "O 2p": {"electrons_per_atom": 4.7, "centre_eV": -2.31, "lower_mark_eV": -5.7, "upper_mark_eV": -0.6}, "F 2p": {"electrons_per_atom": 5.2, "centre_eV": -4.89, "lower_mark_eV": -8.6, "upper_mark_eV": -2.9}}, "shares_within_0.3_eV_of_the_valence_band_top_percent": {"N 2p": 79, "O 2p": 9, "F 2p": 4, "C 2p": 3, "the rest": 4}, "shares_within_0.3_eV_of_the_conduction_band_bottom_percent": {"N 2p": 79, "S 3p": 5, "O 2p": 4, "C 2p": 1, "F 2p": 1, "the rest": 11}, "shares_of_the_highest_filled_state_percent": {"N 2p": 76, "O 2p": 8, "F 2p": 7, "C 2p": 4, "the rest": 5}, "shares_of_the_lowest_empty_state_percent": {"N 2p": 77, "S 3p": 5, "O 2p": 4, "C 2p": 1, "F 2p": 1, "the rest": 12}}, "ground_state": {"method": "r²SCAN+rVV10", "program": "our DFT code", "energy_above_hull_meV_per_atom": 380, "magnetic_order": "none"}, "notes_on_the_results": {"notes": ["What a shell has below the lowest energy that is counted, as in the 2s bands of N, O and F, is left out, so its count can be short. That limit may run through a band here, so the marks and centres of S 3p may depend on it.", "The remaining notes are on the crystal's structure and ground state.", "Its volume ends 7% smaller than in the measured structure from which it began. The calculation leaves out thermal and zero-point expansion."]}, "run_times": {"this_property": ["Our DFT code, r²SCAN+rVV10 single point with density of states (40 atoms, 60 k-points, 432-point k-mesh for the density of states): 89 s on 16 vCPUs (AMD EPYC)."]}}